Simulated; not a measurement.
{"formula": "CaGe2", "space_group": "P-3m1", "property": "Bader charges", "method": {"name": "r²SCAN, with Bader's analysis of the density", "program": "our DFT code", "known_error": "In our tests on over 100 crystals, our DFT code's and VASP's mean charges of an element differed by 0.01 e in the median, and by about 0.3 e at most, in perchlorates, where our DFT code's match a calculation with all the electrons."}, "notes": ["A Bader charge is not an oxidation state: in a salt it's usually smaller, and in an alloy it also counts how the atoms share the space.", "Our own script averages the atoms' charges, and gives any maximum of the density on a bond between two like atoms of a non-metal or metalloid to those atoms.", "Electrons between the atoms, as in an electride, count as an atom's unless the density has a maximum there."], "values": {"mean_charges_e": {"Ca": 1.38, "Ge": -0.69}, "mean_basin_volumes_Å3": {"Ca": 14.8, "Ge": 28.1}}, "structure": {"cell": {"a": 3.986, "c": 20.63}, "sites": [["Ca", "2c", 0, 0, 0.1198], ["Ca", "2d", "1/3", "2/3", 0.3733], ["Ge", "2c", 0, 0, 0.2729], ["Ge", "2d", "1/3", "2/3", 0.2198], ["Ge", "2d", "1/3", "2/3", 0.5266], ["Ge", "2d", "1/3", "2/3", 0.9751]], "relaxed_in": "r²SCAN", "starting_structure": "a calculated one from the Open Quantum Materials Database"}, "ground_state": {"method": "r²SCAN", "program": "our DFT code", "energy_above_hull_meV_per_atom": 0, "magnetic_order": "none"}, "run_times": {"this_property": ["Our DFT code, r²SCAN single point with Bader charges (12 atoms, 441 k-points): 14 s on 16 vCPUs (AMD EPYC)."]}}